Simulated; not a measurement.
{"formula": "RbMnP3O9", "space_group": "Pnma", "property": "band gap", "method": {"name": "HSE06, without phonons or spin–orbit coupling", "program": "dft"}, "notes": ["Excitations within a partly filled d shell can absorb light far below this gap.", "Coordinates of k are in the reciprocal axes of the conventional cell.", "The remaining notes are on the crystal's structure and ground state.", "r²SCAN+U can choose the wrong magnetic order, or give one to a crystal that really has none."], "caution": "The crystal's structure or ground state is in some doubt; see the notes after the results.", "structure": {"cell": {"a": 9.477, "b": 7.371, "c": 12.204}, "sites": [["Rb", "4c", 0.0973, 0.25, 0.085], ["Mn", "4c", 0.4856, 0.25, 0.7161], ["P", "4c", 0.202, 0.25, 0.5446], ["P", "8d", 0.2464, 0.0472, 0.3488], ["O", "4c", 0.0974, 0.25, 0.6337], ["O", "4c", 0.2913, 0.25, 0.312], ["O", "4c", 0.3568, 0.25, 0.5672], ["O", "8d", 0.1199, 0.0531, 0.8698], ["O", "8d", 0.1427, 0.5224, 0.2682], ["O", "8d", 0.1673, 0.0817, 0.4636]], "relaxed_in": "r²SCAN+U (U = 1.7 eV on Mn)", "starting_structure": "a calculated one from the Materials Cloud three-dimensional crystals database, as copied in the data set Massive Atomic Diversity"}, "values": {"band_gap_eV": 5.41, "gap_type": "indirect, but nearly direct", "valence_top_at": "zone-boundary point k = (0, 0, 0.5)", "conduction_bottom_at": "Γ", "least_direct_gap_eV": 5.43, "least_direct_gap_at": "Γ", "sizes_of_the_largest_moments_within_atomic_spheres_μB": {"Mn": 4.27}}, "ground_state": {"method": "r²SCAN+U", "program": "dft", "energy_above_hull_meV_per_atom": 0, "band_gap_eV": 4.42, "magnetic_order": "antiferromagnetic", "kind_of_order_is_decided_in_this_method": false}, "notes_on_the_results": {"notes": ["At their nearest, the two edges' k-points lie 0.26 Å⁻¹ apart.", "The remaining notes are on the crystal's structure and ground state.", "The magnetic order is undecided, since the lowest states are too close to rank with confidence.", "The gap depends on the order: in r²SCAN+U and on the same k-points, another state, with a net moment of 2.5 μB per formula unit, has a gap that is 0.08 eV narrower."], "on_the_method": {"known_error": "We have no test on such salts of divalent manganese, and in our tests on ten ionic halides without moments, to which it gave 4 to 6 eV, HSE06 was 1.1 to 2.6 eV narrower than the measured band gap."}}, "run_times": {"this_property": ["HSE06 single point with band energies (56 atoms, 8 k-points, bands at 4 k-points, spin-polarised): 67 s on 32 vCPUs (AMD EPYC)."]}}